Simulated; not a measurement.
{"series": "Loss of X from Ti(OiPr)3X as a radical, in the gas", "what_changes": "the ligand X", "about": "These values are gathered from the members' own records, and the series may have further members that aren't given here. A pair of members is compared in the methods that have both. The methods disagree on it if two put it in opposite orders, each by more than any stated margin, and it's otherwise too close to tell if one is within that margin. Signs are counted likewise. A percentage is null where the mean size is within the margin. Agreement between methods doesn't show that they're right.", "quantities": [{"quantity": "the reaction's enthalpy at 298 K, in kJ/mol", "methods_and_checks": ["Single points, in Gaussian bases, on PBE0-D3(BJ) structures, with shared vibrational and spin–orbit terms. CCSD(T) is in a triple-zeta basis, with MP2's correction to quadruple zeta. A member may never have been made. The check that follows covers only the members that are marked as within it. On 30 measured transition metals' bond enthalpies (nearly all to F, Cl or methyl, and none of them to Zr or Hf), ωB97M-V is off by a mean of 18 kJ/mol (4.8%), and passes the marks that were set beforehand."], "members": [{"member": "TiCl(OiPr)3 (X = Cl)", "note": "It's within the check.", "ωB97M-V": 415.3, "PBE0-D3(BJ)": 424.0, "r²SCAN-D4": 451.5, "ωB97M(2)": 430.0}, {"member": "Ti(NMe2)(OiPr)3 (X = NMe2, dimethylamido)", "ωB97M-V": 287.4, "PBE0-D3(BJ)": 289.7, "r²SCAN-D4": 301.8, "ωB97M(2)": 307.0}, {"member": "Ti(OiPr)4 (X = OiPr, isopropoxo)", "ωB97M-V": 392.1, "PBE0-D3(BJ)": 390.6, "r²SCAN-D4": 409.2, "ωB97M(2)": 410.6}], "agreement": {"margin": 4.0, "all methods": {"on_each_member's_sign": {"agree": 3, "disagree": 0}, "on_each_pair's_order": {"agree": 3, "disagree": 0}}, "PBE0-D3(BJ) against ωB97M-V": {"on_each_member's_sign": {"agree": 3, "disagree": 0}, "on_each_pair's_order": {"agree": 3, "disagree": 0}, "mean_difference": 3.17, "mean_absolute_difference_as_percent_of_the_mean_size": 1.1, "mean_absolute_difference_in_changes_between_members_as_percent_of_their_mean_size": 8.0}, "r²SCAN-D4 against ωB97M-V": {"on_each_member's_sign": {"agree": 3, "disagree": 0}, "on_each_pair's_order": {"agree": 3, "disagree": 0}, "mean_difference": 22.6, "mean_absolute_difference_as_percent_of_the_mean_size": 6.2, "mean_absolute_difference_in_changes_between_members_as_percent_of_their_mean_size": 17.0}, "ωB97M(2) against ωB97M-V": {"on_each_member's_sign": {"agree": 3, "disagree": 0}, "on_each_pair's_order": {"agree": 3, "disagree": 0}, "mean_difference": 17.6, "mean_absolute_difference_as_percent_of_the_mean_size": 4.8, "mean_absolute_difference_in_changes_between_members_as_percent_of_their_mean_size": 3.8}}}, {"quantity": "the length of the bond that breaks, in Å", "methods_and_checks": ["Relaxed in PBE0-D3(BJ), in the DFT code. On 33 measured gas-phase bond lengths, PBE0-D3(BJ) is off by a mean of 0.009 Å (0.5%), and passes the marks that were set beforehand."], "members": [{"member": "TiCl(OiPr)3 (X = Cl)", "PBE0-D3(BJ)": 2.245}, {"member": "Ti(NMe2)(OiPr)3 (X = NMe2, dimethylamido)", "PBE0-D3(BJ)": 1.888}, {"member": "Ti(OiPr)4 (X = OiPr, isopropoxo)", "PBE0-D3(BJ)": 1.8}]}]}